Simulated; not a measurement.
{"material": "amorphous Ge₅₀Si₅₀ oxide", "family": "silicate glasses and oxynitrides", "design": {"base": "Si", "second": "Ge", "second_percent": 50, "third": null, "third_percent": 0, "fourth": null, "fourth_percent": 0, "nitrogen": 0}, "nominal_atomic_percent": {"Ge": 16.67, "O": 66.67, "Si": 16.67}, "method": "One cell of this glass, which learned potentials quenched from the melt and DFT then relaxed. One cell's values scatter about the glass's. Springs kept the hot anions from pairing. So fast a quench leaves more disorder than a real glass has, and the composition may really crystallise or unmix. VASP then calculated the cells in r²SCAN+rVV10 at one k-point, without spin. A cell counts as relaxed if no force is over 0.15 eV/Å. A learned potential proposes how the ions follow a strain or a field, and directions in which it slides are pinned. That can leave one cell's modulus a fifth too high. The moduli are Voigt's averages, an upper bound. Neighbours are counted within 1.32 times the cation's usual distance to its three nearest anions, and their means are over the cations. The mean bond length averages each kind of bond's median. The formation energy is from the elements' crystals and molecules, whose runs had their own cutoff and k-meshes, with no correction. The electrons' responses are plain r²SCAN's. The spectrum is of independent electrons on a finer mesh, with the empty bands raised by HSE06's shift. Tauc's line is fitted where α is 30,000 to 200,000 per cm, and no gap is given where it ends well below the cells' lowest transitions. The index is at 633 nm, from ε∞ in a finite field, with that spectrum's dispersion.", "check_against_measurements": {"summary": "Against measurements on dense films and bulk glasses of oxides and oxynitrides, this method's mean error, and its root-mean-square error in a change, were: density 1% low and 5% (45 cases); Young's modulus 18% low and 21% (29 cases); index 1% high and 3% (34 cases); dielectric constant κ 3% low and 37% (76 cases); Tauc gap 13% low and 23% (31 cases, and 1 with no value). Over amorphous materials of all sorts, they were 1% high and 2% for 50 bond lengths, and 1% high and 13% for 53 coordination numbers. No formation energy or thermal conductivity was compared.", "properties": {"density": {"bar": "met", "least_change_taken_as_resolved": "12%"}, "Young's modulus": {"bar": "missed, with an error in a change of 21% (23% among films), against a bar of 11% and 64% for predicting no change", "least_change_taken_as_resolved": "26%"}, "refractive index": {"bar": "missed, with an error in a change of 4.1% among films, against a bar of 3.5% and 19% for predicting no change", "least_change_taken_as_resolved": "7%"}, "dielectric constant κ": {"bar": "missed, with an error in a change of 37% (45% among films), against a bar of 15% and 90% for predicting no change", "least_change_taken_as_resolved": "57%"}, "Tauc gap": {"bar": "missed, with an error in a change of 23%, against a bar of 9% and 39% for predicting no change", "least_change_taken_as_resolved": "26%"}, "mean bond length": {"bar": "missed, with an error in a change of 2.7% among films, against a bar of 2% and 22% for predicting no change", "least_change_taken_as_resolved": "4%"}, "mean coordination number": {"bar": "missed, with an error in a change of 13% (15% among films), against a bar of 10% and 69% for predicting no change", "least_change_taken_as_resolved": "17%"}}}, "atoms_in_the_cell": {"Ge": 17, "O": 68, "Si": 17}, "density_g_per_cm3": 3.015, "youngs_modulus_gpa": 56.829, "mean_coordination": 4.0, "mean_bond_length_angstrom": 1.682, "formation_energy_ev_per_atom": -2.349, "bulk_modulus_gpa": 34.808, "shear_modulus_gpa": 23.141, "failures": [], "structure_from_the_learned_potential": {"cubic_cell_side_angstrom": 11.585, "positions_angstrom": {"Ge": [[3.927, 7.094, 7.879], [3.121, 7.824, 10.572], [10.854, 11.015, 3.378], [7.651, 9.976, 6.291], [1.464, 8.398, 6.268], [10.701, 5.056, 1.678], [7.142, 7.091, 7.198], [5.788, 2.615, 6.23], [4.897, 9.897, 0.305], [6.916, 2.185, 1.832], [8.883, 6.589, 11.412], [7.504, 8.829, 1.568], [1.084, 11.492, 6.218], [7.69, 11.255, 3.508], [2.873, 6.414, 2.744], [1.094, 3.194, 9.655], [10.083, 2.207, 2.446]], "O": [[7.892, 10.477, 1.945], [5.892, 3.551, 2.21], [8.615, 2.459, 1.541], [10.368, 6.716, 10.448], [7.2, 5.563, 6.379], [2.621, 0.436, 0.957], [4.865, 1.312, 5.562], [11.274, 2.306, 9.176], [9.15, 1.052, 8.412], [5.782, 5.981, 4.154], [5.673, 7.004, 8.136], [10.548, 2.509, 6.653], [0.687, 3.34, 4.745], [6.611, 1.284, 9.385], [11.187, 3.403, 1.855], [9.159, 5.204, 0.86], [2.442, 3.079, 8.563], [6.308, 1.425, 0.401], [7.277, 6.335, 10.704], [10.673, 5.957, 3.166], [10.289, 4.81, 5.539], [4.686, 10.692, 1.848], [8.862, 8.045, 0.823], [2.135, 5.461, 3.99], [6.437, 3.57, 4.937], [9.373, 9.576, 6.432], [6.77, 8.473, 6.219], [6.865, 10.665, 4.898], [9.315, 11.225, 4.159], [4.535, 6.853, 10.916], [2.309, 1.126, 5.999], [0.398, 5.671, 0.708], [11.478, 7.957, 7.007], [7.248, 10.965, 7.667], [2.413, 4.482, 6.369], [10.859, 0.671, 2.138], [6.862, 1.164, 3.24], [3.314, 9.198, 0.03], [6.212, 8.763, 0.398], [0.595, 4.857, 9.785], [3.452, 5.523, 8.485], [11.542, 0.265, 7.491], [5.367, 4.511, 11.453], [11.288, 9.45, 2.713], [5.453, 10.902, 10.599], [3.354, 0.557, 3.555], [3.646, 5.224, 1.735], [4.754, 3.532, 7.305], [2.224, 10.024, 2.676], [4.107, 1.506, 10.509], [3.669, 2.772, 1.132], [1.488, 7.23, 10.582], [1.22, 8.346, 4.557], [3.233, 3.019, 4.372], [8.832, 7.346, 7.721], [1.639, 7.515, 2.161], [4.205, 7.554, 2.977], [6.869, 8.181, 3.076], [3.36, 8.356, 8.936], [2.918, 7.415, 6.459], [1.627, 2.396, 11.099], [8.268, 5.328, 3.975], [9.832, 2.549, 4.147], [1.87, 10.026, 6.733], [0.423, 11.383, 4.618], [7.215, 1.981, 6.968], [6.123, 6.342, 1.49], [9.646, 7.305, 5.185]], "Si": [[1.201, 8.835, 3.022], [2.99, 1.762, 0.089], [6.927, 5.089, 4.857], [3.291, 4.127, 7.675], [5.741, 7.015, 2.921], [3.42, 1.473, 4.857], [10.746, 3.282, 5.273], [7.56, 0.908, 8.128], [5.63, 0.927, 10.612], [10.618, 1.53, 7.927], [3.194, 11.224, 2.257], [5.836, 6.08, 11.479], [4.643, 4.03, 1.26], [9.884, 8.032, 6.626], [0.307, 6.13, 10.746], [9.718, 5.871, 4.464], [2.116, 4.093, 4.842]]}}, "structure_relaxed_by_dft": {"cubic_cell_side_angstrom": 11.553, "positions_angstrom": {"Ge": [[3.94, 7.067, 7.864], [3.1, 7.818, 10.539], [10.803, 10.972, 3.395], [7.623, 9.942, 6.276], [1.487, 8.361, 6.247], [10.691, 5.038, 1.668], [7.145, 7.048, 7.185], [5.784, 2.608, 6.197], [4.887, 9.875, 0.312], [6.887, 2.199, 1.836], [8.856, 6.565, 11.38], [7.496, 8.813, 1.563], [1.097, 11.459, 6.223], [7.637, 11.232, 3.508], [2.849, 6.408, 2.725], [1.094, 3.193, 9.63], [10.061, 2.195, 2.442]], "O": [[7.877, 10.467, 1.94], [5.882, 3.581, 2.213], [8.589, 2.444, 1.537], [10.33, 6.693, 10.404], [7.203, 5.531, 6.346], [2.618, 0.421, 0.941], [4.86, 1.297, 5.545], [11.238, 2.306, 9.171], [9.128, 1.04, 8.391], [5.759, 5.966, 4.144], [5.682, 6.95, 8.139], [10.546, 2.483, 6.639], [0.682, 3.325, 4.713], [6.595, 1.295, 9.362], [11.177, 3.383, 1.849], [9.135, 5.18, 0.865], [2.441, 3.054, 8.54], [6.274, 1.429, 0.411], [7.253, 6.31, 10.664], [10.674, 5.948, 3.154], [10.259, 4.796, 5.527], [4.676, 10.654, 1.867], [8.854, 8.018, 0.826], [2.122, 5.456, 3.979], [6.441, 3.545, 4.895], [9.351, 9.553, 6.423], [6.748, 8.431, 6.21], [6.81, 10.636, 4.897], [9.263, 11.206, 4.172], [4.513, 6.842, 10.882], [2.303, 1.14, 5.99], [0.415, 5.64, 0.68], [11.466, 7.932, 6.986], [7.216, 10.931, 7.655], [2.388, 4.477, 6.358], [10.837, 0.654, 2.148], [6.809, 1.175, 3.241], [3.297, 9.186, 0.035], [6.206, 8.744, 0.385], [0.604, 4.861, 9.721], [3.443, 5.501, 8.48], [11.535, 0.251, 7.508], [5.336, 4.495, 11.413], [11.22, 9.4, 2.726], [5.425, 10.884, 10.57], [3.321, 0.56, 3.546], [3.608, 5.215, 1.709], [4.746, 3.54, 7.259], [2.186, 10.001, 2.665], [4.089, 1.53, 10.478], [3.67, 2.746, 1.164], [1.461, 7.245, 10.526], [1.232, 8.294, 4.536], [3.241, 3.026, 4.365], [8.832, 7.31, 7.711], [1.613, 7.498, 2.125], [4.182, 7.547, 2.961], [6.851, 8.171, 3.075], [3.365, 8.346, 8.9], [2.947, 7.38, 6.428], [1.624, 2.426, 11.091], [8.255, 5.321, 3.934], [9.788, 2.545, 4.14], [1.901, 9.99, 6.708], [0.403, 11.34, 4.635], [7.207, 1.979, 6.945], [6.103, 6.332, 1.482], [9.622, 7.294, 5.166]], "Si": [[1.175, 8.802, 3.006], [2.979, 1.763, 0.1], [6.918, 5.069, 4.82], [3.279, 4.114, 7.653], [5.719, 7.008, 2.915], [3.414, 1.474, 4.845], [10.717, 3.266, 5.263], [7.539, 0.905, 8.108], [5.608, 0.941, 10.582], [10.598, 1.514, 7.923], [3.174, 11.187, 2.255], [5.813, 6.064, 11.441], [4.62, 4.026, 1.262], [9.872, 8.01, 6.613], [0.302, 6.123, 10.693], [9.703, 5.86, 4.443], [2.106, 4.086, 4.826]]}}, "run_times": ["melt and quench on the learned potential PET-MAD-S 1.6 (with VASP's single points, to correct its pressure), 6 runs (102 atoms): 4,140 to 12,343 s each on 4 vCPUs (AMD EPYC, Intel Xeon).", "r²SCAN+rVV10 relaxation in VASP, 6 runs (102 atoms): 660 to 1,253 s each on 16 vCPUs (AMD EPYC, Intel Xeon).", "r²SCAN response to a field in VASP, 4 runs (102 atoms): 1,371 to 3,513 s each on 16 vCPUs (AMD EPYC, Intel Xeon).", "r²SCAN+rVV10 force constants in VASP, 4 runs (102 atoms): 1,159 to 1,929 s each on 16 vCPUs (AMD EPYC).", "r²SCAN+rVV10 elastic constants in VASP, 6 runs (102 atoms): 1,982 to 3,328 s each on 16 vCPUs (AMD EPYC, Intel Xeon).", "HSE06 levels in VASP, 4 runs (102 atoms): 207 to 339 s each on 16 vCPUs (AMD EPYC).", "r²SCAN optical spectrum in VASP, 4 runs (102 atoms): 770 to 1,156 s each on 16 vCPUs (AMD EPYC, Intel Xeon).", "r²SCAN response to a field in VASP (again, by damped steps, as the Born charges had missed their sum rule), 2 runs (102 atoms): 1,600 to 3,759 s each on 16 vCPUs (AMD EPYC, Intel Xeon)."]}